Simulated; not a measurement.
{"formula": "MnIrP", "space_group": "Pnma", "property": "magnetic moments under pressure", "method": {"name": "r²SCAN, from cells of slightly less and more volume with the shape and atoms relaxed, at 0 K", "program": "dft", "known_error": "In our tests of r²SCAN on three strongly magnetic metals, the net moment's fall with pressure was within 12% of the measured one in two of them, but three times too small in YFe₂, and in 29 crystals whose d ln m/d ln V was 1 or more, another meta-GGA found no magnetic order in half, and typically differed by a factor of two in the rest."}, "notes": ["r²SCAN can give V, Cr or Mn moments that are too large, or that the real metal lacks, and may then make it far too soft. In one test, on ten metals in which a third or more of the atoms were of those elements and had at least 1 μB, three bulk moduli were 24 to 43% below the measured ones, and the rest within 18%.", "The values leave out spin–orbit coupling.", "The remaining notes are on the crystal's structure and ground state.", "r²SCAN can give a metal moments that are too large, or that the real one lacks, and can choose the wrong order.", "r²SCAN's large moments on Mn made several metals' volumes over 5% too large in our tests."], "values": {"log_moment_slope_with_log_volume": 0.88, "hydrostatic_bulk_modulus_GPa": 161}, "structure": {"cell": {"a": 6.274, "b": 3.756, "c": 6.993}, "sites": [["Mn", "4c", 0.0287, 0.25, 0.1667], ["Ir", "4c", 0.1516, 0.25, 0.5643], ["P", "4c", 0.2639, 0.25, 0.8777]], "relaxed_in": "r²SCAN", "starting_structure": "a calculated one from the Open Quantum Materials Database"}, "ground_state": {"method": "r²SCAN", "program": "dft", "energy_above_hull_meV_per_atom": 15, "magnetic_order": "ferromagnetic"}, "notes_on_the_results": {"notes": ["With 2% less and more volume (steps of 0.02 in ln V), and the shape and atoms relaxed, in the same magnetic order, the pressure changes by +3.31 and −3.15 GPa, which is a bulk modulus of 161 GPa. Each 1% of volume changes a by 0.41%, b by 0.50% and c by 0.09%.", "The integral of the spin density's size, which is 1.40 μB per atom, changes by −1.87% when squeezed and by +1.66% when stretched, so d ln m/d ln V is 0.88. The net moment changes by −0.090 and +0.081 μB per formula unit."]}, "run_times": {"this_property": ["r²SCAN relaxation in a fixed cell, 8 runs (12 atoms, 540 k-points, spin-polarised): from 46 s (3 steps) to 77 s (4 steps) on 16 vCPUs (Intel Xeon), summing to 7.3 min."]}}